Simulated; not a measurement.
{"formula": "LaZrZn4", "space_group": "P6/mmm", "property": "magnetic ground state among collinear orders", "method": {"name": "r²SCAN", "program": "dft", "known_error": "On metals with no moment on V to Ni or in an f shell in our tests, it told rightly whether a magnet has a net moment or is an antiferromagnet in 4 of 7, gave moments to 7 of 18 that have no magnetic order, and made weak magnets' moments several times too large. Its competing phases and elements may have used any of our builds. Put on one zero, their energies agreed within 0.13 meV per atom in nine of ten, but about one magnetic run in fifty ended in another state."}, "notes": ["The moments are spins alone, and a site's is that within a sphere whose radius is about 0.4 of its atom's shortest bond."], "caution": "Some of these results are doubtful; see the notes after them.", "structure": {"cell": {"a": 4.352, "c": 7.372}, "sites": [["La", "1a", 0, 0, 0], ["Zr", "1b", 0, 0, 0.5], ["Zn", "4h", "1/3", "2/3", 0.3049]], "relaxed_in": "r²SCAN", "starting_structure": "a calculated one from the Alexandria database"}, "values": {"magnetic_order": "antiferromagnetic", "kind_of_order_is_decided_in_this_method": false, "net_moment_μB_per_formula_unit": 0.0, "site_moments_μB": {"La": [0.22, -0.22]}, "list_of_orders": [{"order": "parallel spins", "energy_meV_per_magnetic_atom": 0}, {"order": "the ground state's order (spins opposed in none of the La–La pairs at 4.35 Å and all at 7.38 Å)", "energy_meV_per_magnetic_atom": 2.5}, {"order": "spins opposed in 1/3 of the La–La pairs at 4.35 Å and all at 7.38 Å", "energy_meV_per_magnetic_atom": 9.5}, {"order": "no moments", "energy_meV_per_magnetic_atom": 25}]}, "ground_state": {"method": "r²SCAN", "program": "dft", "energy_above_hull_meV_per_atom": 6}, "notes_on_the_results": {"notes": ["By their coarse meshes of k-points, the list's energies can be several meV off.", "The magnetic order is undecided, since the lowest states are too close to rank with confidence. One of them has a net moment of 0.8 μB per formula unit, and the values are for another. Spins are parallel out to 4.35 Å, and opposed in all of the La–La pairs at 7.37 Å and in none at 7.54 Å. The spins form alternating (001) layers, 7.4 Å apart. DFT often gives a metal weak moments that the real one lacks, so this one's may not be real.", "This is the lowest state found from six collinear starts. The list's distances and energies, per La, are from rougher runs with fewer k-points, on the structure relaxed from parallel spins. With the two compared states relaxed and with the full k-points, this state lies 2.2 meV per La below parallel spins."]}}